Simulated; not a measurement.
{"property": "formation energy and charge levels of a defect in a 2D semiconductor or insulator", "host": "monolayer h-BN (honeycomb)", "formula": "BN", "defect": "Ag on a site of B beside O on a site of N", "symbol": "Ag_B–O_N", "series": ["Atoms on a site of B, beside O on a site of N, in monolayer h-BN, with what is put in changing", "Monolayers with Ag on the site of a cation beside O on the site of an anion, with the host changing"], "method": "Plane-wave PAW DFT in our DFT code, on a free-standing monolayer that repeats only in its plane, with no symmetry and no vibrations. r²SCAN+rVV10 made 66 rough relaxations in a cell of 50 sites at one k-point, from different sites, remade bonds, random moves and net spins, and from the lowest neutral shapes among 120 relaxations in a learned potential. The search had no starts from the learned potential PET-MAD. In 3,051 other cases its starts gave a neutral form over 0.1 eV (4% of a typical gap) below the other first starts' in 1.0%, and such a form of another defect in 2.4%. That test covered only neutral states. r²SCAN+rVV10 relaxed the lowest few at each charge in the main cell of 162 sites at Γ, and HSE06, which has no dispersion here, relaxed the lowest few of those, and each charge's shape at the next. r²SCAN+rVV10 also tried HSE06's lowest. rev-vdW-DF2 relaxed only r²SCAN+rVV10's lowest, or failing that HSE06's. Each of these three functionals has its own lattice, which is held. Forces were brought under 0.025 eV/Å. The charges from −2 to +2 were tried. The screened hybrid is a single point on HSE06's structure. It is r²SCAN with a share of exact exchange that follows the sheet's calculated screening, from 18% at short range to 100% at long range. Spin–orbit coupling is only in the values that name it, which are single points with any moment along the normal. Each listed charge's lowest state in the main cell was tested by our DFT code's search for lower electronic states. A charged cell is corrected to a lone defect by our own form of the dielectric-slab correction (after Komsa and others, Phys. Rev. X 4, 031044), with r²SCAN+rVV10's static polarisabilities and the far atoms' potentials. The large cell has 288 sites.", "lab_check_and_known_error": "This kind missed its lab check for levels, sites and ionisation energies, and passed it for the type of doping. The levels were measured by tunnelling in Mo and W dichalcogenides on substrates, while these sheets are free, and are themselves uncertain by 0.1 to 0.35 eV. With spin–orbit shifts added, HSE06's one-electron levels missed 21 measured depths by 0.30 eV on average (14% of the gap, against a mark of 10%), mostly by being shallower, and ordered 87% of clearly different pairs rightly. Its charge transition levels missed 12 by 0.29 eV (15%), the screened hybrid's by 0.27 (14%), and both ordered only 55% rightly. HSE06 had the measured type of doping in 24 of 26 cases, and the site, shape or spin in 10 of 14, some of them measured on thicker crystals, and two hosts' ionisation energies missed by 3% on average. Before doubtful measurements were set aside those were 25 of 29, 10 of 15 and, for three hosts, 6%. No formation energy was checked against a measurement. In r²SCAN+rVV10, and mostly in Mo and W dichalcogenides, a cell about twice as large moved formation energies and levels by 0.02 eV on average (under 1% of the mean energy or gap), though a shallow carrier's can move by 0.2. In that functional VASP repeated 49 formation energies to 0.02 eV on average (0.7% of their mean size), and 99 levels to under 0.01 eV (0.3% of the gap). In 59 cases from across this kind, a search with three times the starts found an HSE06 state that was over 0.1 eV lower (4% of a typical gap) at 10 of 195 charges, by up to 0.85 eV, though at none in a Mo or W dichalcogenide.", "definitions": "A defect counts as named while its guests stay near their sites and no other atom leaves its own by most of a bond. Other defects of the same atoms, such as swaps, weren't searched in full. Charge transition levels are thermodynamic, between the lowest shapes and spins found at each charge, and include the weakly screened energy of charging a sheet in vacuum. Of the band gaps, only the screened hybrid's and G₀W₀'s have that energy too, so a level just beyond another method's edge (a negative depth) can be inside a free sheet's gap. The screened hybrid's depths can be a few tenths of an eV too large, as its gap is mostly wider than G₀W₀'s and lacks spin–orbit coupling. A substrate or a dielectric would narrow the gap, and make donors and acceptors shallower. A carrier spreads over the cell if its mean weight on the outer half of the atoms is over 60% of that on all. A charge that is only such a carrier isn't counted, and a method that doesn't hold a charge has no value for its levels. A defect that is positive at mid-gap acts as a donor, and one that is negative as an acceptor, while a neutral one may still be a deep trap. There two charges are given where a level lies within 0.1 eV, and a neutral defect's spread carrier counts as given up. The screening length is 2π times the in-plane polarisability. One-electron levels are Kohn–Sham eigenvalues above that method's valence band, aligned by the far atoms with no charge correction. They're among the ten bands on either side of the last filled one, less those that spread over the cell. Without spin or spin–orbit coupling each holds two electrons. HSE06's solid reservoirs have r²SCAN+rVV10's cells, which are scaled to its own minimum unless they hold layers, chains or molecules. In a limit that is rich in one of the host's elements, the monolayer sets the other's, and no further compound is considered. A method in which the monolayer is unstable against its elements has no such limits. Heights count from the bent sheet, and nearest atoms are in Å from the defect's middle, with z along the normal. Moments are Hirshfeld's. A small v is a vacancy.", "notes": ["The bottom of this sheet's conduction band is a weakly bound state near the vacuum level, so depths from it are less sure.", "Ag_B–O_N(+1) has opposed moments in HSE06, which favours them, so it may be a broken-symmetry stand-in for the true spin state. Its largest moment is 0.6 μB there, and 0.5 in r²SCAN+rVV10.", "Ag_B–O_N(+1) bends or strains the whole cell, so its energy depends on the cell's size.", "Ag_B–O_N(-1) bends or strains the whole cell, so its energy depends on the cell's size.", "At the charge +2, HSE06 didn't hold a further hole at the defect.", "At the charge -2, HSE06 didn't hold a further electron at the defect.", "In HSE06 the charge +1 is stable over less than 0.15 eV, which is within the method's error."], "host_values": {"lattice_constants_Å": {"HSE06": [2.495], "r²SCAN+rVV10": [2.499], "rev-vdW-DF2": [2.509]}, "bonds_in_HSE06_Å": {"B–N": [1.44]}, "band_gap_eV": {"HSE06": 5.67, "screened hybrid": 7.72, "r²SCAN+rVV10": 5.21, "rev-vdW-DF2": 4.36, "r²SCAN+rVV10 with spin–orbit coupling": 5.21, "G₀W₀ from r²SCAN, on HSE06's structure": 7.34}, "valence_band_from_the_vacuum_eV": {"HSE06": -6.57, "screened hybrid": -7.85, "r²SCAN+rVV10": -6.04, "rev-vdW-DF2": -5.97, "r²SCAN+rVV10 with spin–orbit coupling": -6.04}, "static_screening_length_in_r²SCAN+rVV10_Å": 8.6, "formation_energy_eV_per_formula_unit": {"HSE06": -2.67, "r²SCAN+rVV10": -2.69, "rev-vdW-DF2": -2.55}}, "formation_energy_when_neutral_eV": {"caution": "Some of these results are doubtful; see the notes after them.", "from fcc Ag, O₂ gas, α-B and N₂ gas": {"HSE06": 5.51, "r²SCAN+rVV10": 5.5, "rev-vdW-DF2": 5.18, "r²SCAN+rVV10 in the large cell": 5.5}, "on the two limits": "They are lower bounds, since a guest's own compounds with the host's elements may form first, which can raise them by several eV.", "B-rich, with Ag from fcc Ag and O from O₂ gas": {"HSE06": 2.84, "r²SCAN+rVV10": 2.81, "rev-vdW-DF2": 2.63}, "N-rich, with Ag from fcc Ag and O from O₂ gas": {"HSE06": 2.84, "r²SCAN+rVV10": 2.81, "rev-vdW-DF2": 2.63}, "notes_on_the_results": {"caution": ["The defect bends or strains the whole cell, so its energies depend on the cell's size, and a substrate would change them."]}}, "energy_to_part_it_into_its_two_neutral_defects_eV": {"HSE06": 5.62, "r²SCAN+rVV10": 5.28, "rev-vdW-DF2": 5.24}, "charge_with_the_Fermi_level_at_mid_gap": {"HSE06": "0", "screened hybrid": "0", "r²SCAN+rVV10": "0", "rev-vdW-DF2": "0"}, "charges_stable_within_the_gap": {"HSE06": [1, 0, -1], "screened hybrid": [1, 0, -1]}, "charge_transition_levels": [{"transition": "(+1/0)", "from_the_vacuum_eV": {"HSE06": -6.5, "screened hybrid": -6.49, "r²SCAN+rVV10": -6.38, "rev-vdW-DF2": -6.39, "r²SCAN+rVV10 with spin–orbit coupling": -6.37, "r²SCAN+rVV10 in the large cell": -6.37}, "above_the_valence_band_eV": {"HSE06": 0.07, "screened hybrid": 1.36, "r²SCAN+rVV10": -0.33, "rev-vdW-DF2": -0.42, "r²SCAN+rVV10 with spin–orbit coupling": -0.33, "r²SCAN+rVV10 in the large cell": -0.33}, "below_the_conduction_band_eV": {"HSE06": 5.6, "screened hybrid": 6.36, "r²SCAN+rVV10": 5.54, "rev-vdW-DF2": 4.78, "r²SCAN+rVV10 with spin–orbit coupling": 5.54, "r²SCAN+rVV10 in the large cell": 5.54}}, {"transition": "(0/-1)", "from_the_vacuum_eV": {"HSE06": -3.24, "screened hybrid": -3.28, "r²SCAN+rVV10": -3.05, "rev-vdW-DF2": -3.29, "r²SCAN+rVV10 with spin–orbit coupling": -3.04, "r²SCAN+rVV10 in the large cell": -3.04}, "above_the_valence_band_eV": {"HSE06": 3.32, "screened hybrid": 4.56, "r²SCAN+rVV10": 2.99, "rev-vdW-DF2": 2.68, "r²SCAN+rVV10 with spin–orbit coupling": 3.0, "r²SCAN+rVV10 in the large cell": 3.0}, "below_the_conduction_band_eV": {"HSE06": 2.34, "screened hybrid": 3.16, "r²SCAN+rVV10": 2.21, "rev-vdW-DF2": 1.68, "r²SCAN+rVV10 with spin–orbit coupling": 2.21, "r²SCAN+rVV10 in the large cell": 2.21}}], "agreement_of_the_methods": "HSE06, r²SCAN+rVV10 and rev-vdW-DF2 agree on the sign of the formation energy from the elements, and span 0.33 eV, or 6% of the largest. HSE06, screened hybrid, r²SCAN+rVV10 and rev-vdW-DF2 agree on its charge at mid-gap. From the vacuum, the 4 functionals' (+1/0) levels span 0.12 eV, or 2% of HSE06's gap. From the vacuum, the 4 functionals' (0/-1) levels span 0.24 eV, or 4% of HSE06's gap.", "states": [{"charge": 1, "method": "HSE06", "net_spin_μB": 0, "structure": "One Ag lies 1.77 Å along the normal and 0.10 Å sideways from a site of B, with 2 N at 2.14 Å. One O lies 0.06 Å along the normal and 0.11 Å sideways from a site of N, with 2 B at 1.39 Å. The two sites are 1.44 Å apart. The sheet bends by 0.6 Å across the cell. The Ag and the O are 2.55 Å apart.", "largest_moments_μB": ["N 0.58", "N -0.58"], "Bader_charges_e": ["Ag +0.76", "O -1.61"], "one_electron_levels_in_the_gap_eV": {"HSE06": ["1.24: up, empty, 74% on N, 13% on B, 11% on Ag", "3.10: up, empty, 79% on Ag, 12% on N, 6% on B", "5.53: up, empty, 47% on B, 28% on N, 22% on Ag", "5.63 (×2): up, empty, 69% on B, 26% on N", "1.24: down, empty, 74% on N, 13% on B, 11% on Ag", "3.10: down, empty, 79% on Ag, 12% on N, 6% on B", "5.53: down, empty, 47% on B, 28% on N, 22% on Ag", "5.63 (×2): down, empty, 68% on B, 26% on N"], "r²SCAN+rVV10 with spin–orbit coupling": ["0.26: empty", "0.31: empty", "2.42 (×2): empty", "4.87 (×2): empty", "4.91 (×2): empty", "4.99 (×2): empty", "5.18 (×4): empty"]}, "charge_correction_eV": 0.94, "nearest_atoms": ["Ag 0.00 -0.58 2.34", "O 0.00 1.07 0.40", "B -1.23 1.72 0.29", "B 1.23 1.72 0.29", "N 1.44 -1.32 0.94", "N -1.44 -1.32 0.95", "N -1.25 3.13 0.16", "N 1.25 3.13 0.16", "N 2.46 0.95 0.33", "N -2.46 0.95 0.33", "B 2.53 -0.47 0.48", "B -2.53 -0.47 0.49", "B 1.27 -2.70 0.54", "B -1.27 -2.70 0.55", "B 0.00 3.86 0.12", "N 0.00 -3.37 0.46"], "next_states_found": [{"higher_by_eV": {"HSE06": 0.08}, "net_spin_μB": 2, "structure": "One Ag lies 1.83 Å along the normal and 0.11 Å sideways from a site of B, with 2 N at 2.17 Å. One O lies 0.05 Å along the normal and 0.10 Å sideways from a site of N, with 2 B at 1.39 Å. The two sites are 1.44 Å apart. The sheet bends by 0.6 Å across the cell. The Ag and the O are 2.61 Å apart."}, {"higher_by_eV": {"HSE06": 0.36}, "net_spin_μB": 0, "structure": "One Ag lies 1.51 Å along the normal and 0.08 Å sideways from a site of B, with 2 N at 1.99 Å and 1 O at 2.43 Å. One O lies 0.14 Å sideways from a site of N, with 2 B at 1.39 Å and 1 Ag at 2.43 Å. The two sites are 1.44 Å apart. The sheet bends by 0.6 Å across the cell. The Ag and the O are 2.42 Å apart."}]}, {"charge": 0, "method": "HSE06", "net_spin_μB": 1, "structure": "One Ag lies 1.67 Å along the normal and 0.05 Å sideways from a site of B, with 2 N at 2.07 Å. One O lies 0.13 Å sideways from a site of N, with 2 B at 1.38 Å. The two sites are 1.44 Å apart. The sheet bends by 0.7 Å across the cell. The Ag and the O are 2.55 Å apart.", "largest_moments_μB": ["N 0.31", "N 0.31", "Ag 0.23"], "Bader_charges_e": ["Ag +0.71", "O -1.63"], "one_electron_levels_in_the_gap_eV": {"HSE06": ["0.36: up, filled, 65% on N, 24% on Ag, 10% on B", "3.81: up, empty, 78% on Ag, 12% on N, 8% on B", "0.51: down, filled, 76% on N, 12% on B, 8% on Ag", "2.64: down, empty, 63% on N, 26% on Ag, 11% on B", "3.99: down, empty, 77% on Ag, 13% on N, 8% on B"], "r²SCAN+rVV10 with spin–orbit coupling": ["0.09 (×2): filled", "0.46: filled", "0.64: filled", "1.84: empty", "3.06: empty", "3.30: empty"]}, "nearest_atoms": ["Ag 0.00 -0.56 2.29", "O 0.00 1.07 0.33", "B -1.23 1.69 0.28", "B 1.23 1.69 0.28", "N -1.42 -1.32 0.99", "N 1.43 -1.32 0.99", "N 1.25 3.12 0.15", "N -1.25 3.12 0.15", "N 2.46 0.93 0.38", "N -2.46 0.93 0.38", "B 2.50 -0.52 0.55", "B -2.51 -0.52 0.55", "B 1.28 -2.70 0.68", "B -1.28 -2.70 0.68", "B 0.00 3.83 0.10", "N 0.00 -3.40 0.65"]}, {"charge": -1, "method": "HSE06", "net_spin_μB": 0, "structure": "One Ag lies 1.80 Å along the normal from a site of B, with 2 N at 2.16 Å. One O lies 0.10 Å along the normal and 0.12 Å sideways from a site of N, with 2 B at 1.38 Å. The two sites are 1.44 Å apart. The sheet bends by 0.8 Å across the cell. The Ag and the O are 2.69 Å apart.", "Bader_charges_e": ["Ag +0.53", "O -1.63"], "one_electron_levels_in_the_gap_eV": {"HSE06": ["0.12: filled, 84% on N, 15% on B", "0.19: filled, 77% on N, 14% on B, 8% on Ag", "0.53: filled, 51% on N, 33% on Ag, 10% on B, 5% on O", "1.03: filled, 66% on N, 19% on B, 15% on Ag", "1.52: filled, 72% on N, 15% on B, 10% on Ag", "2.62: filled, 62% on N, 27% on Ag, 11% on B", "4.90: empty, 74% on Ag, 14% on N, 10% on B"], "r²SCAN+rVV10 with spin–orbit coupling": ["0.14 (×2): filled", "0.24 (×2): filled", "0.79 (×2): filled", "1.08 (×2): filled", "1.60 (×2): filled", "2.79 (×2): filled", "4.22 (×2): empty"]}, "charge_correction_eV": 0.88, "nearest_atoms": ["Ag 0.00 -0.52 2.52", "O 0.00 1.04 0.33", "B -1.23 1.65 0.33", "B 1.23 1.65 0.33", "N -1.47 -1.31 1.15", "N 1.48 -1.31 1.15", "N -1.25 3.10 0.23", "N 1.25 3.10 0.23", "N 2.47 0.91 0.42", "N -2.47 0.91 0.42", "B 2.52 -0.57 0.63", "B -2.52 -0.57 0.63", "B 1.30 -2.65 0.81", "B -1.30 -2.65 0.81", "B 0.00 3.81 0.18", "N 0.00 -3.38 0.79"]}], "run_times": ["r²SCAN+rVV10 single point in our DFT code (50 atoms): 9 s on 4 vCPUs (AMD EPYC).", "r²SCAN+rVV10 rough relaxations of the search, up to eight in turn, in our DFT code, 14 runs (50 atoms): 90 to 4,259 s each on 4 vCPUs (AMD EPYC 9755).", "relaxations with a learned potential, and not DFT (50 atoms): 4 s on one shared H100.", "r²SCAN+rVV10 single point in our DFT code, 5 runs (162 atoms): 28 to 152 s each on 16 vCPUs (AMD EPYC, AMD EPYC 9755).", "r²SCAN+rVV10 relaxation in our DFT code, 6 runs (162 atoms): 116 to 3,034 s each on 16 vCPUs (AMD EPYC 9755).", "HSE06 single point in our DFT code (162 atoms): 16 s on one H200.", "HSE06 relaxation in our DFT code, 7 runs (162 atoms): 22 to 85 s each on one H100.", "HSE06 search for a lower electronic state in our DFT code, 4 runs (162 atoms): 32 to 82 s each on one H100.", "r²SCAN+rVV10 search for a lower electronic state in our DFT code, 4 runs (162 atoms): 244 to 1,053 s each on 16 vCPUs (AMD EPYC 9755).", "screened hybrid single point in our DFT code (162 atoms): 33 s on one H200.", "screened hybrid single point with a search for a lower electronic state in our DFT code, 3 runs (162 atoms): 56 to 95 s each on one H100.", "rev-vdW-DF2 single point in our DFT code (162 atoms): 27 s on 16 vCPUs (AMD EPYC).", "rev-vdW-DF2 relaxation with a search for a lower electronic state in our DFT code, 3 runs (162 atoms): 180 to 620 s each on 16 vCPUs (AMD EPYC 9755).", "r²SCAN+rVV10 spin–orbit single point in our DFT code (162 atoms): 14 s on one H200.", "r²SCAN+rVV10 spin–orbit single point with a search for a lower electronic state in our DFT code, 3 runs (162 atoms): 17 to 31 s each on one H100.", "r²SCAN+rVV10 single point in our DFT code (288 atoms): 11 s on one H200.", "r²SCAN+rVV10 relaxation in our DFT code, 3 runs (288 atoms): 23 to 29 s each on one H100."]}